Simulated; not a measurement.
{"subject": "A step of wet etching: the Si–Si bond of Si(OH)₃–SiH₂PH₂, attacked in water by peracetic acid, as an oxidant, with 3 further water molecules", "context": "The cluster is a free molecule that stands for one site of phosphorus-doped silicon, with no lattice to hold it. The etchant is met in mixtures of HF, H₂O₂ and acetic acid. Clusters and etchants are crossed systematically, so this needn't be a workable etch, and one step's rate isn't a film's etch rate.", "cluster_smiles": "O[Si:1](O)(O)[SiH2:2]P", "etchant_smiles": "[OH:3][O:4]C(C)=O", "numbered_atoms": "1 is the centre, 2 leaves it, and 3 or an atom like it attacks, and parts from 4. Protons on N, O, S and halogens are free to move, so the names are of the starting forms.", "total_charge": 0, "method": {"search": "A learned potential (OrbMol-v2), with a correction for the solvent that we fitted to DFT, searched at random for the complexes, intermediates and saddles, with protons passing directly or by way of the other molecules. It kept only paths on which the named etchant breaks the named bond, though a water may bind the centre too, and which leave the cluster's other bonds whole. So an attack by another of the molecules, on another bond or on a capping group may be faster. Most of that search ran on a quicker network that we taught to copy the potential, which then refined the lowest. All structures are closed shells, so no path by way of radicals, or of the solid's own electrons and holes, was searched.", "structures_and_vibrations": "B3LYP-D4 in PySCF, in a C-PCM continuum of water with SMD's radii (but at least 2 Å for metals), then converged the lowest candidates, followed each saddle downhill to both its ends by relaxations in short steps, and gave the vibrations, by differences of its forces. Its basis is def2-SVP on H to F, and def2-TZVP on heavier atoms without the main groups' f functions, with diffuse functions on N, chalcogens and halogens. Every structure, vibration and energy here is from DFT or beyond. ", "energies": "Final energies are single points by PySCF, in the def2-TZVPD basis with density fitting, in SMD's continuum of water at 25 °C, with SMD18's radii for Br and I and at least 2 Å for each metal. Elements past Kr have def2's scalar-relativistic core potentials, and there is no other relativity, no spin–orbit coupling and no counterpoise correction. The second continuum is C-PCM, with 1.2 times the van der Waals radii (1.32 Å for H, and at least 2.4 Å for metals) and no surface tensions. The values in a vacuum are on the same structures. There most ions with two or more negative charges don't bind their last electrons, which only the basis holds in. CCSD(T) is a composite estimate of its basis limit in a vacuum, with ωB97M-V's solvation energy added: Hartree–Fock in quadruple zeta, MP2's correlation extrapolated from triple and quadruple zeta (both by PySCF), and Psi4's DLPNO-CCSD(T) less its local MP2 in triple zeta, with its normal cut-offs, but for a tight one on pairs and looser ones on triples. The bases are jun-cc-pV(n+d)Z for H, B to F and Al to Cl, cc-pwCVnZ for the d block, and aug-cc-pwCVnZ less its highest diffuse shell for the heavier p block, with core potentials from Cu on. The d block's outer cores and the heavier p block's d shells are correlated, and other cores are frozen. On 14 small reactions of ours, the local approximation was 0.014 eV (0.6% of their mean size) from canonical CCSD(T) on average, and at most 0.04 eV (3%), and bound every complex a little too weakly.", "charges_and_bond_orders": "Charges, Wiberg's bond orders (both in intrinsic atomic orbitals) and frontier levels are ωB97M-V's in SMD. Atoms are numbered by their lines in that point's own structure, and angles are in degrees.", "free_energies": "A free energy adds to each method's energy the zero-point and thermal terms of a rigid rotor and harmonic oscillator, with Grimme's free-rotor entropy for soft modes, at 1 mol/L. Each state is the lowest arrangement that was found for it, with no symmetry number or entropy of conformers, so values are for one bond. Changes of conformer and of hydrogen bonds, the moves of protons away from an intermediate's centre or within the reactants' and products' complexes, and a metal's uptake of water are all taken to be fast.", "barriers_and_rates": "The barrier is the largest rise in free energy along the path, from the separate reactants, their complex, or any intermediate that is reached before that rise's top. B3LYP-D4, with estimated thermal terms, judges which minima off the path are so reached. But where such a minimum seemed deep enough to raise the barrier, and its way in lay within about 30 kJ/mol of that top, ωB97M-V at 25 °C settles it for all methods. Every method's barrier is along the path that is lowest by ωB97M-V, which needn't be its own lowest. Rates are Eyring's, with no tunnelling or recrossing. The continuum is that of pure water at 25 °C at every temperature, which is a rough stand-in for a hot or concentrated bath, and its own entropy is counted in the energy. Bringing molecules together costs a gas's entropy here, so a barrier from the separate reactants probably grows too fast with temperature, by roughly 15 kJ/mol in 100 K, and these rates give no reliable activation energy."}, "known_errors": "These calculations missed their check against measurements, in every method. On 31 measured rates of molecules in water, ωB97M-V's barriers are 13 kJ/mol (17%) off on average, which is over a hundredfold in rate. It orders 49 of 53 clearly different pairs of molecules' rates rightly, but its differences are about as far off as the measured ones are large. Against 19 etch rates of Si, Ge and their compounds, each taken as one site's barrier, it's 27 kJ/mol (30%) off, and orders only 16 of 21 clear pairs rightly, so it doesn't predict selectivities. Its 22 activation energies are 30 kJ/mol (51%) too low on average. No molecule tested an oxidation, fluoride's attack on Si, or any bond of Si or Ge but Si–O, and nothing tested HfO₂, ZrO₂, a low-k film or any III–V compound but AlN. For Si–Si and Si–H bonds, ωB97M-V's barriers are 4 kJ/mol (5%) off on average against five etch rates of silicon, in baths with no oxidant. In our oxidations by peroxides, ωB97M-V is on average 14 kJ/mol (about 12% of the barrier) above CCSD(T) at 100 highest saddles whose O–O is over 1.7 Å, by up to 49, but on average level with it at 292 shorter ones. So a barrier with a long O–O is probably too high, and its choice between two mechanisms with unlike O–O lengths is unreliable. The products' complex is the lowest oxidised form that was found, which may lie further steps beyond the last saddle. In our own tests, three new searches in place of the one, with an earlier and less thorough way of following them up, moved 102 barriers by 4 kJ/mol (6%) on average, 13 of them by over 10, and by at most 26. Converging and vibrating the structures again in a triple-zeta basis on every atom moved 21 smaller cases' barriers by 1.2 kJ/mol (1.4%) on average, and by at most 4. The forces leave out the grid's response. Adding it, on a finer grid, moved 34 structures' free energies by 0.3 kJ/mol on average (0.4% of a typical barrier), and by at most 3.", "separate_reactants": {"about": "The zero of every level is the cluster alone at 1 mol/L, and the etchant together with its waters at 1 mol/L, each in the continuum.", "cluster": {"centre": "Si2", "centre's_charge": 1.57, "centre's_neighbours": [{"atoms": "Si2–Si5", "group": "SiH₂(P), which leaves", "length_ang": 2.34, "bond_order": 0.87, "charge": 0.27}, {"atoms": "Si2–O1", "group": "OH", "length_ang": 1.652, "bond_order": 0.73, "charge": -0.92, "hydrogen_bonds_accepted": 0, "angle_from_the_leaving_atom": 110}, {"atoms": "Si2–O3", "group": "OH", "length_ang": 1.649, "bond_order": 0.74, "charge": -0.91, "hydrogen_bonds_accepted": 0, "angle_from_the_leaving_atom": 111}, {"atoms": "Si2–O4", "group": "OH", "length_ang": 1.644, "bond_order": 0.75, "charge": -0.91, "hydrogen_bonds_accepted": 0, "angle_from_the_leaving_atom": 116}], "highest_filled_eV": -9.053, "lowest_empty_eV": 0.71}, "etchant_with_its_waters": {"molecules": "C₂H₄O₃ + 3 H₂O", "highest_filled_eV": -11.032}}, "mechanism": "oxidation in several steps", "lowest_path_found": [{"point": "the reactants' complex", "molecules": "Si₂H₇PO₃ + C₂H₄O₃ + 3 H₂O", "free_energy_at_25_C_kJ_per_mol": {"ωB97M-V": 15.6, "PBE0-D3(BJ)": 12.6, "r²SCAN-D4": 11.9, "LC-ωPBE-D3(BJ)": 16.2, "ωB97M-V in C-PCM": 19.3}, "energy_without_thermal_terms_by_ωB97M-V_kJ_per_mol": -45.6, "centre": "Si2", "centre's_charge": 1.54, "centre's_neighbours": [{"atoms": "Si2–Si5", "group": "SiH₂(P), which leaves", "length_ang": 2.341, "bond_order": 0.9, "charge": 0.3}, {"atoms": "Si2–O1", "group": "OH", "length_ang": 1.628, "bond_order": 0.82, "charge": -0.92, "hydrogen_bonds_accepted": 0, "angle_from_the_leaving_atom": 109}, {"atoms": "Si2–O3", "group": "OH", "length_ang": 1.65, "bond_order": 0.73, "charge": -0.89, "hydrogen_bonds_accepted": 1, "angle_from_the_leaving_atom": 112}, {"atoms": "Si2–O4", "group": "OH", "length_ang": 1.667, "bond_order": 0.69, "charge": -0.89, "hydrogen_bonds_accepted": 1, "angle_from_the_leaving_atom": 111}]}, {"point": "saddle 1", "what": "Between the two ends of its descents, Si2–O7 forms and H22 moves from O7 to O14.", "unstable_mode_per_cm": "49i", "that_mode_mostly_changes": ["Si2–O7", "O7–H22"], "free_energy_at_25_C_kJ_per_mol": {"ωB97M-V": 75.4, "PBE0-D3(BJ)": 75.0, "r²SCAN-D4": 67.8, "LC-ωPBE-D3(BJ)": 76.6, "ωB97M-V in C-PCM": 83.2}, "energy_without_thermal_terms_by_ωB97M-V_kJ_per_mol": 9.8, "centre": "Si2", "centre's_charge": 1.54, "centre's_neighbours": [{"atoms": "Si2–Si5", "group": "SiH₂(P), which leaves", "length_ang": 2.338, "bond_order": 0.86, "charge": 0.27}, {"atoms": "Si2–O1", "group": "OH", "length_ang": 1.683, "bond_order": 0.67, "charge": -0.88, "hydrogen_bonds_accepted": 1, "angle_from_the_leaving_atom": 116}, {"atoms": "Si2–O3", "group": "OH", "length_ang": 1.71, "bond_order": 0.63, "charge": -0.95, "hydrogen_bonds_accepted": 0, "angle_from_the_leaving_atom": 101}, {"atoms": "Si2–O4", "group": "OH", "length_ang": 1.665, "bond_order": 0.73, "charge": -0.91, "hydrogen_bonds_accepted": 0, "angle_from_the_leaving_atom": 121}, {"atoms": "Si2–O7", "group": "O(O)", "length_ang": 2.135, "bond_order": 0.28, "charge": -0.49, "hydrogen_bonds_accepted": 1, "angle_from_the_leaving_atom": 82}], "other_changing_bonds": [{"atoms": "O7–H22", "length_ang": 1.431, "bond_order": 0.24}, {"atoms": "O14–H22", "length_ang": 1.059, "bond_order": 0.59}]}, {"point": "intermediate 1", "what": "an adduct", "molecules": "Si₂C₂H₁₀PO₆⁻ + H₃O⁺ + 2 H₂O", "free_energy_at_25_C_kJ_per_mol": {"ωB97M-V": 62.6, "PBE0-D3(BJ)": 57.5, "r²SCAN-D4": 43.7, "LC-ωPBE-D3(BJ)": 68.1, "ωB97M-V in C-PCM": 64.8}, "energy_without_thermal_terms_by_ωB97M-V_kJ_per_mol": -9.2, "centre": "Si2", "centre's_charge": 1.51, "centre's_neighbours": [{"atoms": "Si2–Si5", "group": "SiH₂(P), which leaves", "length_ang": 2.37, "bond_order": 0.81, "charge": 0.28}, {"atoms": "Si2–O1", "group": "OH", "length_ang": 1.776, "bond_order": 0.53, "charge": -0.85, "hydrogen_bonds_accepted": 1, "angle_from_the_leaving_atom": 92}, {"atoms": "Si2–O3", "group": "OH", "length_ang": 1.687, "bond_order": 0.68, "charge": -0.88, "hydrogen_bonds_accepted": 1, "angle_from_the_leaving_atom": 122}, {"atoms": "Si2–O4", "group": "OH", "length_ang": 1.688, "bond_order": 0.68, "charge": -0.87, "hydrogen_bonds_accepted": 1, "angle_from_the_leaving_atom": 122}, {"atoms": "Si2–O7", "group": "O(O)", "length_ang": 1.843, "bond_order": 0.5, "charge": -0.55, "hydrogen_bonds_accepted": 0, "angle_from_the_leaving_atom": 80}]}, {"point": "saddle 2", "what": "Between the two ends of its descents, H28 moves from O13 to O1.", "unstable_mode_per_cm": "578i", "that_mode_mostly_changes": ["O1–H28", "O13–H28"], "free_energy_at_25_C_kJ_per_mol": {"ωB97M-V": 56.1, "PBE0-D3(BJ)": 50.9, "r²SCAN-D4": 38.2, "LC-ωPBE-D3(BJ)": 60.0, "ωB97M-V in C-PCM": 58.3}, "energy_without_thermal_terms_by_ωB97M-V_kJ_per_mol": -8.1, "note": "By ωB97M-V, with the thermal terms, it lies under a neighbouring minimum, and so is no barrier from that side.", "centre": "Si2", "centre's_charge": 1.5, "centre's_neighbours": [{"atoms": "Si2–Si5", "group": "SiH₂(P), which leaves", "length_ang": 2.37, "bond_order": 0.83, "charge": 0.29}, {"atoms": "Si2–O1", "group": "OH₂", "length_ang": 1.831, "bond_order": 0.46, "charge": -0.78, "hydrogen_bonds_accepted": 0, "angle_from_the_leaving_atom": 91}, {"atoms": "Si2–O3", "group": "OH", "length_ang": 1.68, "bond_order": 0.69, "charge": -0.89, "hydrogen_bonds_accepted": 1, "angle_from_the_leaving_atom": 120}, {"atoms": "Si2–O4", "group": "OH", "length_ang": 1.681, "bond_order": 0.69, "charge": -0.87, "hydrogen_bonds_accepted": 1, "angle_from_the_leaving_atom": 125}, {"atoms": "Si2–O7", "group": "O(O)", "length_ang": 1.822, "bond_order": 0.52, "charge": -0.55, "hydrogen_bonds_accepted": 0, "angle_from_the_leaving_atom": 83}], "other_changing_bonds": [{"atoms": "O1–H28", "length_ang": 1.208, "bond_order": 0.42}, {"atoms": "O13–H28", "length_ang": 1.212, "bond_order": 0.42}], "other_imaginary_modes_counted_as_real_per_cm": ["45i"]}, {"point": "intermediate 2", "what": "an adduct", "molecules": "Si₂C₂H₁₁PO₆ + 3 H₂O", "free_energy_at_25_C_kJ_per_mol": {"ωB97M-V": 45.8, "PBE0-D3(BJ)": 44.8, "r²SCAN-D4": 37.1, "LC-ωPBE-D3(BJ)": 49.3, "ωB97M-V in C-PCM": 47.6}, "energy_without_thermal_terms_by_ωB97M-V_kJ_per_mol": -19.4, "centre": "Si2", "centre's_charge": 1.52, "centre's_neighbours": [{"atoms": "Si2–Si5", "group": "SiH₂(P), which leaves", "length_ang": 2.36, "bond_order": 0.84, "charge": 0.28}, {"atoms": "Si2–O1", "group": "OH₂", "length_ang": 1.885, "bond_order": 0.4, "charge": -0.73, "hydrogen_bonds_accepted": 0, "angle_from_the_leaving_atom": 92}, {"atoms": "Si2–O3", "group": "OH", "length_ang": 1.672, "bond_order": 0.7, "charge": -0.88, "hydrogen_bonds_accepted": 1, "angle_from_the_leaving_atom": 121}, {"atoms": "Si2–O4", "group": "OH", "length_ang": 1.667, "bond_order": 0.72, "charge": -0.91, "hydrogen_bonds_accepted": 0, "angle_from_the_leaving_atom": 121}, {"atoms": "Si2–O7", "group": "O(O)", "length_ang": 1.815, "bond_order": 0.53, "charge": -0.54, "hydrogen_bonds_accepted": 0, "angle_from_the_leaving_atom": 84}], "imaginary_modes_counted_as_real_per_cm": ["4i"]}, {"point": "saddle 3", "what": "Between the two ends of its descents, Si5–O7 forms, Si2–Si5 breaks, O7–O8 breaks and H28 moves from O1 to O14.", "unstable_mode_per_cm": "448i", "that_mode_mostly_changes": ["O7–O8", "Si5–O7"], "free_energy_at_25_C_kJ_per_mol": {"ωB97M-V": 72.7, "PBE0-D3(BJ)": 59.1, "r²SCAN-D4": 31.3, "LC-ωPBE-D3(BJ)": 89.3, "ωB97M-V in C-PCM": 74.5}, "energy_without_thermal_terms_by_ωB97M-V_kJ_per_mol": 9.1, "centre": "Si2", "centre's_charge": 1.6, "centre's_neighbours": [{"atoms": "Si2–Si5", "group": "SiH₂(P), which leaves", "length_ang": 2.426, "bond_order": 0.68, "charge": 0.33}, {"atoms": "Si2–O1", "group": "OH₂", "length_ang": 1.826, "bond_order": 0.43, "charge": -0.73, "hydrogen_bonds_accepted": 0, "angle_from_the_leaving_atom": 91}, {"atoms": "Si2–O3", "group": "OH", "length_ang": 1.663, "bond_order": 0.71, "charge": -0.89, "hydrogen_bonds_accepted": 1, "angle_from_the_leaving_atom": 121}, {"atoms": "Si2–O4", "group": "OH", "length_ang": 1.663, "bond_order": 0.73, "charge": -0.91, "hydrogen_bonds_accepted": 0, "angle_from_the_leaving_atom": 122}, {"atoms": "Si2–O7", "group": "O(O)", "length_ang": 1.742, "bond_order": 0.61, "charge": -0.56, "hydrogen_bonds_accepted": 0, "angle_from_the_leaving_atom": 72}], "other_changing_bonds": [{"atoms": "O1–H28", "length_ang": 1.028, "bond_order": 0.64}, {"atoms": "Si5–O7", "length_ang": 2.512, "bond_order": 0.17}, {"atoms": "O7–O8", "length_ang": 1.637, "bond_order": 0.72}, {"atoms": "O14–H28", "length_ang": 1.533, "bond_order": 0.19}]}, {"point": "the products' complex", "molecules": "Si₂H₇PO₄ + C₂H₄O₂ + 3 H₂O", "free_energy_at_25_C_kJ_per_mol": {"ωB97M-V": -537.8, "PBE0-D3(BJ)": -515.9, "r²SCAN-D4": -525.2, "LC-ωPBE-D3(BJ)": -527.9, "ωB97M-V in C-PCM": -539.2}, "energy_without_thermal_terms_by_ωB97M-V_kJ_per_mol": -608.4, "centre": "Si2", "centre's_charge": 1.94, "centre's_neighbours": [{"atoms": "Si2–Si5", "group": "SiH₂(O)(P), which leaves", "length_ang": 3.083, "bond_order": 0, "charge": 0.98}, {"atoms": "Si2–O1", "group": "OH", "length_ang": 1.624, "bond_order": 0.79, "charge": -0.93, "hydrogen_bonds_accepted": 0}, {"atoms": "Si2–O3", "group": "OH", "length_ang": 1.64, "bond_order": 0.72, "charge": -0.9, "hydrogen_bonds_accepted": 1}, {"atoms": "Si2–O4", "group": "OH", "length_ang": 1.622, "bond_order": 0.78, "charge": -0.93, "hydrogen_bonds_accepted": 0}, {"atoms": "Si2–O7", "group": "O(Si)", "length_ang": 1.652, "bond_order": 0.68, "charge": -1.01, "hydrogen_bonds_accepted": 1}], "imaginary_modes_counted_as_real_per_cm": ["27i"]}], "barrier": {"at_25_C_kJ_per_mol": {"ωB97M-V": 75.4, "PBE0-D3(BJ)": 75.0, "r²SCAN-D4": 67.8, "LC-ωPBE-D3(BJ)": 89.3, "ωB97M-V in C-PCM": 83.2}, "range_over_the_methods_kJ_per_mol": 21.5, "that_range_as_percent_of_ωB97M-V's_barrier": 29, "by_ωB97M-V_it_runs": "from the separate reactants to saddle 1", "its_parts_by_ωB97M-V_kJ_per_mol": {"energy_in_a_vacuum": -11.7, "the_continuum": 21.4, "zero_point_energy": 7.2, "thermal_enthalpy": -3.1, "minus_T_times_entropy": 61.5}, "the_same_rise_by_the_structures'_B3LYP-D4_kJ_per_mol": 72.1}, "rates": [{"celsius": 25, "barrier_by_ωB97M-V_kJ_per_mol": 75.4, "log10_of_the_rate_per_second_with_1_mol_per_L_of_etchant": {"ωB97M-V": -0.4, "PBE0-D3(BJ)": -0.3, "r²SCAN-D4": 0.9, "LC-ωPBE-D3(BJ)": -2.8, "ωB97M-V in C-PCM": -1.8}, "log10_of_the_dilute_rate_constant_from_the_separate_reactants_by_ωB97M-V_L_per_mol_s": -0.4}, {"celsius": 80, "barrier_by_ωB97M-V_kJ_per_mol": 87.1, "log10_of_the_rate_per_second_with_1_mol_per_L_of_etchant": {"ωB97M-V": 0.0, "PBE0-D3(BJ)": 0.0, "r²SCAN-D4": 1.1, "LC-ωPBE-D3(BJ)": -2.0, "ωB97M-V in C-PCM": -1.2}}], "net_reaction": {"about": "That bond's reaction with the neutral reagent, between separate molecules in the continuum with no explicit water, each at 1 mol/L but for water, which is pure. The path's own products may differ from these, as by taking up water. Against eight measured equilibria, ωB97M-V's net reactions are 28 kJ/mol (109%) too favourable for the four in which HF replaces a borate's OH, and 6 (47%) off on average for the rest.", "smiles": "CC(=O)OO + O[Si](O)(O)[SiH2]P >> CC(=O)O + O[Si](O)(O)O[SiH2]P", "free_energy_at_25_C_kJ_per_mol": {"ωB97M-V": -553.8, "PBE0-D3(BJ)": -524.4, "r²SCAN-D4": -532.6, "LC-ωPBE-D3(BJ)": -543.6, "CCSD(T)": -560.1, "ωB97M-V in C-PCM": -553.7}, "energy_without_thermal_terms_by_ωB97M-V_kJ_per_mol": -561.6}, "other_saddles_or_held_points": {"about": "These are the structures' own B3LYP-D4 energies, with no thermal terms, above the reactants' complex. None is on the paths above.", "list": [{"between": ["the reactants' complex", "intermediate 2"], "is_a_saddle": true, "energy_kJ_per_mol": 78.9, "changing_bonds_ang": ["O–H 1.46", "Si–O 2.63", "O–H 1.05"]}]}, "starts_in_the_search": 6389, "series": ["Si(OH)₃ bound to a substituted Si, in which what changes is the group that leaves", "Si(OH)₃–SiH₂PH₂ with each etchant"], "structures_ang": {"the separate cluster": ["O -0.393 1.979 -0.287", "Si -0.224 0.755 0.810", "O 1.249 0.777 1.551", "O -1.218 1.119 2.068", "Si -0.586 -1.304 -0.241", "P 0.922 -1.603 -1.924", "H -0.029 1.864 -1.179", "H 2.030 0.522 1.036", "H -2.163 1.239 1.892", "H -0.431 -2.432 0.715", "H -1.947 -1.375 -0.836", "H 0.741 -0.302 -2.471", "H 2.048 -1.238 -1.135"], "the reactants' complex": ["O -1.421 -1.902 1.558", "Si -0.090 -1.016 1.255", "O -0.460 0.584 1.418", "O 0.401 -1.148 -0.333", "Si 1.627 -1.679 2.702", "P 3.418 -0.322 2.340", "O -2.318 1.641 -0.153", "O -1.509 1.714 -1.330", "C -1.753 0.715 -2.208", "C -0.901 0.867 -3.430", "O -2.555 -0.175 -2.010", "O 2.080 0.848 -1.325", "O -3.677 -1.272 0.282", "O 1.471 2.303 0.901", "H -2.282 -1.682 1.097", "H 0.276 1.258 1.284", "H 0.623 -2.027 -0.679", "H 1.949 -3.117 2.495", "H 1.207 -1.496 4.117", "H 3.686 -0.821 1.037", "H 4.365 -1.157 2.991", "H -1.667 1.243 0.503", "H -0.255 -0.020 -3.505", "H -1.560 0.888 -4.311", "H -0.287 1.775 -3.395", "H 1.706 1.231 -2.133", "H 1.475 0.111 -1.085", "H -4.190 -0.639 0.807", "H -3.341 -0.755 -0.485", "H 2.200 2.178 1.531", "H 1.781 1.871 0.064"], "saddle 1": ["O 2.282 -0.454 -0.356", "Si 1.769 1.091 0.070", "O 3.308 1.569 0.643", "O 1.622 2.247 -1.119", "Si 0.510 1.238 2.035", "P 0.204 -0.907 2.748", "O -0.049 0.251 -0.668", "O -0.983 1.258 -1.066", "C -2.229 1.079 -0.580", "C -3.115 2.226 -0.967", "O -2.557 0.119 0.086", "O -1.137 -3.255 0.686", "O 1.823 -2.443 -2.161", "O -0.636 -2.007 -1.529", "H 3.186 -0.629 -0.051", "H 3.364 2.468 0.997", "H 0.776 2.268 -1.590", "H 1.175 2.035 3.105", "H -0.847 1.816 1.850", "H -0.198 -0.623 4.080", "H 1.565 -1.155 3.070", "H -0.440 -1.024 -1.188", "H -4.090 1.833 -1.285", "H -3.269 2.848 -0.070", "H -2.671 2.843 -1.758", "H -0.820 -2.623 1.369", "H -2.088 -3.350 0.854", "H 2.052 -2.178 -3.065", "H 0.276 -2.315 -1.865", "H -0.859 -2.545 -0.692", "H 2.076 -1.678 -1.585"], "intermediate 1": ["O 1.859 -1.179 0.026", "Si 0.148 -0.868 -0.336", "O 0.511 0.297 -1.501", "O -0.043 -0.271 1.231", "Si -0.236 -3.140 -0.888", "P -0.601 -4.376 0.996", "O -1.663 -0.805 -0.673", "O -2.413 0.386 -0.226", "C -2.560 1.326 -1.169", "C -3.492 2.410 -0.713", "O -2.008 1.284 -2.256", "O 2.375 2.220 -1.095", "O 3.246 0.749 0.830", "O 1.639 1.174 2.793", "H 2.995 1.447 0.125", "H -0.281 0.623 -1.974", "H -0.951 -0.018 1.450", "H -1.373 -3.441 -1.799", "H 0.979 -3.738 -1.517", "H -1.596 -3.512 1.532", "H 0.462 -3.796 1.741", "H 2.740 1.004 1.680", "H -3.634 2.398 0.375", "H -3.101 3.381 -1.044", "H -4.465 2.241 -1.202", "H 1.644 1.577 -1.299", "H 1.932 3.039 -0.823", "H 2.722 -0.105 0.499", "H 1.854 0.697 3.609", "H 0.970 0.614 2.321", "H 2.339 -1.617 -0.692"], "saddle 2": ["O 1.771 -1.101 0.359", "Si -0.026 -0.900 0.071", "O 0.265 0.179 -1.184", "O -0.116 -0.219 1.605", "Si -0.237 -3.214 -0.398", "P 1.036 -3.880 -2.174", "O -1.834 -0.919 -0.162", "O -2.571 0.306 0.186", "C -2.804 1.118 -0.856", "C -3.734 2.231 -0.475", "O -2.321 0.950 -1.962", "O 2.017 2.270 -0.931", "O 3.094 0.818 1.011", "O 1.602 1.242 3.163", "H 2.789 1.499 0.340", "H -0.545 0.422 -1.676", "H -1.014 0.006 1.889", "H 0.247 -4.008 0.767", "H -1.612 -3.686 -0.705", "H 2.239 -3.250 -1.754", "H 0.643 -2.816 -3.031", "H 2.680 1.083 1.882", "H -3.823 2.339 0.613", "H -3.379 3.166 -0.931", "H -4.726 1.996 -0.895", "H 1.328 1.573 -1.073", "H 1.529 3.059 -0.650", "H 2.450 -0.158 0.693", "H 1.867 0.742 3.950", "H 0.937 0.674 2.701", "H 2.248 -1.522 -0.374"], "intermediate 2": ["O 1.609 -0.188 1.019", "Si -0.048 -0.240 0.122", "O -0.424 1.210 0.867", "O -0.325 -1.645 0.975", "Si 1.021 -0.282 -1.981", "P 1.807 -2.410 -2.213", "O -1.571 -0.331 -0.862", "O -2.807 -0.652 -0.147", "C -3.512 0.425 0.238", "C -4.850 0.028 0.785", "O -3.098 1.567 0.144", "O 1.132 3.474 1.067", "O 3.079 -2.369 0.966", "O 3.236 1.817 0.706", "H 2.931 -2.691 0.056", "H -1.295 1.555 0.579", "H -1.135 -2.117 0.735", "H 0.181 0.121 -3.139", "H 2.225 0.594 -1.971", "H 2.163 -2.336 -3.585", "H 0.540 -3.012 -2.426", "H 2.743 -3.078 1.539", "H -5.013 0.556 1.735", "H -5.618 0.363 0.069", "H -4.933 -1.057 0.927", "H 0.903 4.048 0.320", "H 0.531 2.694 0.988", "H 2.250 0.586 0.871", "H 3.555 1.852 -0.209", "H 2.574 2.553 0.782", "H 2.150 -1.037 1.042"], "saddle 3": ["O 1.697 -0.373 0.895", "Si 0.005 -0.308 0.209", "O -0.360 1.004 1.164", "O -0.272 -1.807 0.872", "Si 0.873 -0.028 -2.039", "P 1.631 -2.109 -2.577", "O -1.348 -0.245 -0.885", "O -2.854 -0.564 -0.329", "C -3.465 0.488 0.175", "C -4.928 0.228 0.429", "O -2.922 1.566 0.408", "O 1.213 3.175 1.755", "O 3.121 -2.502 0.467", "O 3.240 1.668 0.818", "H 2.888 -2.718 -0.458", "H -1.239 1.382 0.924", "H -1.089 -2.234 0.574", "H 0.029 0.549 -3.112", "H 2.084 0.835 -1.921", "H 1.947 -1.847 -3.937", "H 0.352 -2.666 -2.835", "H 2.832 -3.270 0.985", "H -5.216 0.699 1.379", "H -5.495 0.710 -0.385", "H -5.163 -0.843 0.440", "H 1.237 3.312 2.714", "H 0.606 2.408 1.616", "H 2.326 0.437 0.831", "H 3.428 1.923 -0.099", "H 2.604 2.352 1.160", "H 2.240 -1.221 0.764"], "the products' complex": ["O -0.219 2.728 -0.287", "Si 0.362 1.219 -0.141", "O -0.618 0.094 -0.825", "O 1.800 1.131 -0.886", "Si 1.467 -0.135 2.399", "P 1.599 -2.250 1.626", "O 0.533 0.881 1.467", "O 2.193 -1.071 -2.376", "C 1.442 -2.033 -2.547", "C 1.865 -3.293 -3.240", "O 0.193 -2.052 -2.123", "O -2.700 2.871 0.809", "O -1.489 2.122 3.105", "O -3.192 0.397 -0.295", "H -1.127 2.912 0.065", "H -1.603 0.126 -0.634", "H 1.961 0.333 -1.454", "H 2.843 0.411 2.482", "H 0.845 -0.147 3.741", "H 0.221 -2.338 1.289", "H 2.027 -1.868 0.327", "H -0.737 1.732 2.614", "H 1.873 -4.113 -2.504", "H 1.135 -3.557 -4.019", "H 2.865 -3.177 -3.674", "H -2.395 2.712 1.739", "H -3.271 3.654 0.831", "H -0.073 -1.210 -1.639", "H -1.098 2.833 3.635", "H -3.177 1.290 0.126", "H -3.527 -0.203 0.390"]}, "run_times": ["search by a learned potential (OrbMol-v2) plus a model of solvation (31 atoms): 603 s on 32 vCPUs (AMD EPYC).", "convergence of saddles, with the descents to their ends, by B3LYP-D4 in C-PCM water, in PySCF, 4 runs (31 atoms): 660 to 1,214 s each on 16 vCPUs (AMD EPYC).", "relaxation of the lowest candidates by B3LYP-D4 in C-PCM water, in PySCF, 4 runs (31 atoms): 496 to 1,210 s each on 16 vCPUs (AMD EPYC, Intel Xeon).", "vibrations by B3LYP-D4 in C-PCM water, in PySCF, 7 runs (31 atoms): 710 to 2,267 s each on 32 vCPUs (AMD EPYC, Intel Xeon).", "def2-TZVPD single points in PySCF, in four functionals in SMD water, and in ωB97M-V also in C-PCM and a vacuum, 8 runs (31 atoms): 619 to 1,226 s each on 8 vCPUs (AMD EPYC, Intel Xeon).", "search by a learned potential (OrbMol-v2) plus a model of solvation, 3 runs (13 to 18 atoms): 84 to 634 s each on 16 vCPUs (AMD EPYC).", "relaxation of the lowest candidates by B3LYP-D4 in C-PCM water, in PySCF, 5 runs (8 to 18 atoms): 30 to 266 s each on 4 vCPUs (AMD EPYC, Intel Xeon).", "vibrations by B3LYP-D4 in C-PCM water, in PySCF, 3 runs (13 to 18 atoms): 103 to 214 s each on 16 vCPUs (AMD EPYC).", "search by a learned potential (OrbMol-v2) plus a model of solvation, 2 runs (8 to 9 atoms): 22 to 279 s each on 4 vCPUs (AMD EPYC).", "vibrations by B3LYP-D4 in C-PCM water, in PySCF, 2 runs (8 to 9 atoms): 50 to 58 s each on 4 vCPUs (AMD EPYC).", "def2-TZVPD single points in PySCF, in four functionals in SMD water, and in ωB97M-V also in C-PCM and a vacuum, 5 runs (8 to 18 atoms): 44 to 325 s each on 4 vCPUs (AMD EPYC)."]}